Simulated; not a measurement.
{"formula": "Mg3Sc2UN6", "space_group": "C2/m", "property": "orbital make-up of the electronic states", "method": {"name": "r²SCAN, with Löwdin's projections of the states", "program": "our DFT code", "known_error": "In our tests on 61 crystals, our DFT code and VASP agreed within 0.05 eV on a centre and 1 point on a share nine times in ten, but another choice of orbitals often changes a share by 10 to 60% of itself, and typically moves a centre by 0.1 eV, or by 0.3 for an early metal's d and 0.7 for a metal's p."}, "notes": ["Our DFT code projects the states on free atoms' orbitals, made orthogonal by Löwdin's method, and our own script averages over energy, so counts and shares are approximate.", "A shell's centre is the mean energy of the middle 80% of its filled states, over all its element's atoms, and its marks are the means around their 10% and 90% points. Its count includes its share of the bonds, so a formally empty shell has one too.", "What a shell has below the lowest energy that is counted, as in the 2s bands of N, O and F, is left out, so its count can be short.", "Energies are from the valence-band top, and states are counted down to −12 eV. A shell may have gaps between its marks, so its centre is a mean and needn't be a level. Weight in a distant band can pull a mark far out, and the centre too.", "In reality the 5f states of U are much changed by spin–orbit coupling and by correlation, which are left out, so their figures are only a rough guide.", "The shares of the highest filled and the lowest empty state are means over any states that are degenerate with them. Those within 0.3 eV can differ, since a flatter band nearby can outweigh that state.", "The rest of the states lies in shells that aren't named, such as most elements' outer s, or in no orbital, as between the atoms. Most metals' empty p shells aren't projected on, so their neighbours' counts and shares take in part of that weight.", "The d shells of Sc and U are wide enough to take in part of the neighbours' states, so their weight in the filled states can be too high.", "The remaining notes are on the crystal's structure and ground state.", "In our tests against measurement, r²SCAN bound U₂N₃ too strongly, by 0.12 to 0.15 eV per atom, though it had UN's formation energy right.", "The gap in r²SCAN is typically 20 to 30% too narrow, by our tests.", "With spin–orbit coupling a gap in r²SCAN is usually too narrow, so it needn't be nearer the real one than the gap without."], "values": {"filled_shells": {"Sc 3d": {"electrons_per_atom": 1.4, "centre_eV": -2.34, "lower_mark_eV": -5.9, "upper_mark_eV": -0.8}, "U 6d": {"electrons_per_atom": 2.1, "centre_eV": -3.33, "lower_mark_eV": -4.5, "upper_mark_eV": -1.8}, "U 5f": {"electrons_per_atom": 2.7, "centre_eV": -1.49, "lower_mark_eV": -3.7, "upper_mark_eV": -0.4}, "N 2p": {"electrons_per_atom": 4.3, "centre_eV": -2.06, "lower_mark_eV": -4.0, "upper_mark_eV": -0.5}}, "shares_within_0.3_eV_of_the_valence_band_top_percent": {"N 2p": 76, "U 5f": 11, "Sc 3d": 5, "U 6d": 1, "the rest": 8}, "shares_within_0.3_eV_of_the_conduction_band_bottom_percent": {"U 5f": 90, "Sc 3d": 6, "N 2p": 2, "the rest": 1}, "shares_of_the_highest_filled_state_percent": {"N 2p": 68, "U 5f": 17, "Sc 3d": 8, "the rest": 7}, "shares_of_the_lowest_empty_state_percent": {"U 5f": 85, "Sc 3d": 12, "N 2p": 1, "the rest": 2}}, "structure": {"cell": {"a": 5.587, "b": 9.693, "c": 5.438, "beta": 109.87}, "sites": [["Mg", "2a", 0, 0, 0], ["Mg", "4g", 0, 0.3284, 0], ["Sc", "4h", 0, 0.1664, 0.5], ["U", "2d", 0, 0.5, 0.5], ["N", "4i", 0.2531, 0, 0.7328], ["N", "8j", 0.2429, 0.3366, 0.739]], "relaxed_in": "r²SCAN", "starting_structure": "a calculated one from the Alexandria database"}, "ground_state": {"method": "r²SCAN", "program": "our DFT code", "energy_above_hull_meV_per_atom": 31, "magnetic_order": "none"}, "run_times": {"this_property": ["Our DFT code, r²SCAN single point with density of states (12 atoms, 180 k-points, 1,584-point k-mesh for the density of states): 36 s on 16 vCPUs (Intel Xeon)."]}}